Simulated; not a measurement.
{"formula": "HgReO4", "space_group": "P2_1/c", "property": "band gap", "method": {"name": "HSE06, without phonons or spin–orbit coupling, but for the values that name the coupling", "program": "dft", "known_error": "In our tests on 25 oxides of early transition metals to which it gave 2 to 4 eV, HSE06 missed the measured gap, mostly an edge of absorption, by 0.4 eV on average, and was usually too wide."}, "notes": ["HSE06's band edges were sought on its k-mesh, at points where the ground state's bands lie at or near their edges, and where its own levels pointed to a narrower gap. So a place that symmetry doesn't fix is usually taken from those bands, and is only rough.", "The change that spin–orbit coupling makes to the gap is from HSE06 made self-consistent with it.", "Coordinates of k are in the reciprocal axes of the conventional cell."], "values": {"band_gap_eV": 3.6, "gap_type": "direct", "valence_top_at": "near k = (0.49, 0.47, −0.89)", "conduction_bottom_at": "near k = (0.49, 0.47, −0.89)", "least_direct_gap_eV": 3.6, "band_gap_with_spin_orbit_eV": 3.58, "least_direct_gap_with_spin_orbit_eV": 3.58}, "structure": {"cell": {"a": 5.577, "b": 4.962, "c": 14.987, "beta": 108.65}, "sites": [["Hg", "4e", 0.1059, 0.1732, 0.0623], ["Re", "4e", 0.3595, 0.1482, 0.3438], ["O", "4e", 0.1662, 0.0702, 0.2318], ["O", "4e", 0.2319, 0.0198, 0.4259], ["O", "4e", 0.3369, 0.5196, 0.1388], ["O", "4e", 0.3884, 0.0083, 0.8591]], "relaxed_in": "r²SCAN+rVV10", "starting_structure": "a calculated one from the Materials Project"}, "ground_state": {"method": "r²SCAN+rVV10", "program": "dft", "energy_above_hull_meV_per_atom": 0, "band_gap_eV": 2.94, "band_gap_with_spin_orbit_eV": 2.91, "magnetic_order": "none"}, "run_times": {"this_property": ["HSE06 single point with band energies, 2 runs (24 atoms): 23 s (12 k-points, bands at 2 k-points) and 33 s (24 k-points, bands at 4 k-points) on 16 vCPUs (AMD EPYC).", "HSE06+SOC single point with band energies (24 atoms, 12 k-points, bands at 2 k-points): 2.1 min on 32 vCPUs (AMD EPYC).", "Together these used 82 vCPU-minutes."]}}